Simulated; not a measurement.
{"film": "amorphous In–Ga–Zn oxide (In:Ga:Zn = 3:2:1)", "defect": "one added H", "method": "Plane-wave PAW DFT in VASP 6.6.1, with the potentials In_d, Ga_d_GW, Zn, O and H, at 450 eV, in a periodic amorphous cell of about 72 metal atoms, made self-consistent at the one k-point (¼, ¼, ¼). Each run begins with a rough one in PBEsol, which in a charged cell gives a BRMIX warning, as it starts from neutral atoms. Every run is a single point at a structure that r²SCAN relaxed in our DFT code, in a cell that a learned potential had quenched. A defect's structure is a minimum from a search about one site. It needn't be the lowest there, nor its charge the stable one. The cell has one defect for about 100 O, and a uniform background cancels any charge. Its O are matched to the perfect film's by the least movement, which also names any vacant site, and a distance from the defect is from the nearest of that site and its H. r²SCAN and LAK are meta-GGAs, and HSE06 is a screened hybrid. A shift is a core electron's binding energy, as XPS sees it, less its element's mean in the perfect cell. An initial-state shift has no hole, and is that of the depth of r²SCAN's 1s level, for the metals too. A shift with the hole comes from the cost in total energy of taking an electron from one atom's O 1s, In 3d, Ga 2p or Zn 2p shell and out of the cell, while the valence electrons relax, without spin, and the atoms and the other core electrons are held. That cost less the 1s level's depth is set against its mean over eight O, or two atoms of that metal, drawn at random from the perfect cell, and the difference is added to the initial-state shift. A defect's cell is aligned with the perfect one on the levels of the half of the atoms that lie furthest from the defect. The atoms described are any hydroxyl's O, the nearest metal to any H on metal and, where electrons are trapped, the nearby metal or pair of metals whose spheres gain most s electrons in r²SCAN. Beside an H, those must also match the metals that hold the electrons in our DFT code. If that leaves no O or no metal, the most changed one is added, which is that within 4 Å whose 1s level the defect moves most, up or down. In, Ga and Zn count as bonded to O within 2.65, 2.35 and 2.5 Å, and to H within 2.45, 2.2 and 2.25, and H to O within 1.3.", "film's_making": "The film is modelled by 8 cubic, periodic and stoichiometric cells of 174 atoms, with no surface and no hydrogen of their own. A learned potential cooled each from a melt, at 10 K/ps from 1,900 to 700 K, at no pressure. r²SCAN relaxed the cells to zero pressure, though a cube keeps a shear stress of about 1 GPa, and aged them: it put a vacancy (neutral, and +2) or a proton at each O, or a hydride beside each metal atom, relaxed, undid that and relaxed again, and kept any form that was over 0.04 eV lower with no O–O or metal–metal bond. A wider search can still find lower ones. A sputtered or ALD film isn't made so, and its structure may differ.", "known_errors": "An initial-state shift can have the wrong sign beside a defect: in our first 450 or so defects, r²SCAN's hole added 0.4 to 1.0 eV at a hydroxyl, and took 0.3 to 1.0 eV from a metal with trapped electrons, 0.2 ± 0.1 from a hydride's metal and 0.1 ± 0.2 from an O beside a vacancy. Beside a charged defect that was alone, with no free carriers, the shifts would be roughly 0.2 eV higher for each positive charge and lower for each negative one, which can be 100% of them, and that isn't added. The few drawn atoms leave the zero of the shifts with a hole unsure by about 0.04 eV, or 8% of a shift of 0.5 eV. In five defects' cells, a cutoff of 600 eV or four k-points moved r²SCAN's shifts by at most 0.01 eV, or 2% of their mean size. Between gases, such shifts were within about 5% of those of PySCF with all electrons, though each metal had only two or three gases. No larger cell was tried, and no second code has repeated a film.", "lab_check": "Against hydroxyls' measured O 1s shifts in eight crystalline hydroxides and oxyhydroxides, r²SCAN's were 14% (0.16 eV) off on average, mostly too small, which passes our bar of 25%. LAK's and HSE06's were 12% off. In amorphous InGaZnO₄, ZnGa₂O₄ and ZnAl₂O₄, seven separations of O 1s from a metal's line, less the same in that metal's own oxide, were 92% (0.23 eV) off in r²SCAN, which misses that bar, though the sources themselves scatter by 0.1 to 0.3 eV. The shifts of metal–metal bonds in GaSe and InSe had the right sign and were 33% too small, but are too few for a test. No shift at a vacancy or a hydride was checked.", "series": "XPS shifts: added H atoms in amorphous In–Ga–Zn oxide (In:Ga:Zn = 3:2:1)", "cell": {"name": "cell 2, site 82", "atoms_with_no_defect": "In36 Ga24 Zn12 O102", "side_Å": 13.08, "film's_density_g/cm³": 6.15}, "charge": "+1", "hydrogen_is": "a hydroxyl", "atoms_within_4_Å_of_the_defect_or_described_below,_by_their_numbers_in_this_cell,_xyz_in_Å": "H 174: 0.00 0.00 0.00; O 72: 0.25 0.68 -0.65; O 143: -1.74 -1.64 0.22; Ga 45: 0.09 2.40 0.00; Zn 67: -0.80 -0.05 -2.42; Ga 38: -3.04 -0.46 -0.29; In 6: 2.86 -0.45 -1.25; O 146: -2.88 0.87 1.04; O 108: 1.44 -0.53 -2.81; O 103: 2.27 -2.27 -0.39; O 140: -2.64 0.32 -1.88; O 158: 3.21 -0.05 0.70; O 82: -0.76 -2.06 -2.54; O 130: -0.18 2.88 1.74; O 160: -1.50 3.05 -0.70; Zn 65: -1.65 -2.73 1.83; O 141: 1.70 3.32 -0.08; In 1: -1.58 -3.30 -1.03; O 89: -0.61 -1.97 3.23; Ga 54: -3.06 2.52 0.19", "atoms": [{"line": "O 1s of atom 72", "is": "a hydroxyl's O", "neighbours_(and_how_many_O_each_metal_has)": "Ga at 1.85 Å (4 O), Zn at 2.18 Å (5 O); H at 0.972 Å", "from_the_defect_Å": 0.97, "in_the_perfect_film": "Ga at 1.81 Å (4 O), Zn at 2.05 Å (5 O), In at 2.38 Å (6 O)", "moved_from_there_Å": 0.71, "initial-state_shift_in_r²SCAN_eV": 0.94, "of_which_the_change_from_the_perfect_film_eV": 1.34, "shift_with_the_hole_eV": {"r²SCAN": 1.94, "LAK": 2.06, "HSE06": 1.98}}, {"line": "Ga 2p of atom 45", "is": "the most changed metal within 4 Å", "neighbours": "O at 1.82, 1.85, 1.85 and 1.86 Å; nearest metal Ga at 2.90 Å", "from_the_defect_Å": 2.41, "in_the_perfect_film": "O at 1.81, 1.88, 1.88 and 1.88 Å; nearest metal Ga at 2.92 Å", "moved_from_there_Å": 0.22, "initial-state_shift_in_r²SCAN_eV": 0.29, "of_which_the_change_from_the_perfect_film_eV": 0.32, "shift_with_the_hole_eV": {"r²SCAN": 0.39, "LAK": 0.37, "HSE06": 0.38}}], "other_atoms_within_4_Å": {"columns": "the atom (and its neighbours), its distance from the defect in Å, its initial-state shift in r²SCAN, and the change in that from the perfect film, in eV", "rows": ["O 143 (InGaZn) 2.40 -0.42 0.24", "Zn 67 (5 O) 2.55 -0.35 0.27", "Ga 38 (4 O) 3.08 -0.56 0.09", "In 6 (5 O, was 6 O) 3.15 -0.56 0.24", "O 146 (Ga3) 3.18 0.28 0.08", "O 108 (In2GaZn) 3.20 0.06 0.43", "O 103 (InGaZn) 3.23 -0.75 0.13", "O 140 (InGaZn) 3.26 -0.69 0.04", "O 158 (InGaZn) 3.29 -0.70 0.11", "O 82 (In2Zn) 3.36 -0.11 0.26", "O 130 (In2Ga, was In2Ga2) 3.37 -0.21 -0.02", "O 160 (InGa2) 3.47 0.35 0.14", "Zn 65 (4 O) 3.68 -0.30 0.03", "O 141 (InGa2) 3.74 0.30 0.31", "In 1 (5 O) 3.80 -0.24 0.15", "O 89 (In2Zn) 3.83 0.17 0.00", "Ga 54 (4 O) 3.97 -0.04 0.06"]}, "initial-state_shifts_in_r²SCAN_of_the_cell's_101_O_other_than_a_hydroxyl's": {"mean_change_from_the_perfect_film_of_the_11_within_4_Å_eV": 0.16, "greatest_eV": {"here": 0.96, "at_the_same_sites_in_the_perfect_film": 0.97}, "number_over_+0.8_eV": {"here": 2, "at_the_same_sites_in_the_perfect_film": 3}}, "rough_addition_to_the_shifts_beside_the_defect_if_it_were_alone,_with_no_background_or_free_carriers,_as_a_point_charge_in_the_film's_calculated_static_permittivity_eV": 0.18, "mean_seconds_for_one_hole_on_16_vCPUs,_with_the_last_two_starting_from_r²SCAN's_orbitals": {"the start in PBEsol": 288, "r²SCAN": 470, "LAK": 654, "HSE06": 2940}, "run_times": ["r²SCAN ground state, with core levels and field gradients, in VASP, 2 runs (174 to 175 atoms): 652 to 671 s each on 16 vCPUs (AMD EPYC, Intel Xeon).", "single points with a core hole in r²SCAN, then LAK, then HSE06, in VASP, 2 runs (175 atoms): 3,794 to 4,914 s each on 16 vCPUs (AMD EPYC, Intel Xeon).", "LAK ground state, with core levels and field gradients, in VASP (175 atoms): 855 s on 16 vCPUs (AMD EPYC).", "HSE06 ground state, with core levels and field gradients, in VASP (175 atoms): 3,226 s on 16 vCPUs (Intel Xeon)."]}